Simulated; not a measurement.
{"material": "amorphous SiO₂/largely crystalline HfO₂ with an oxide layer of 50% Mg and 50% V, at 3.6×10¹⁴ cations/cm²", "family": "thinner and thicker dipole layers between amorphous silica and largely crystalline hafnia", "design": {"dopant": "V", "codopant": "Mg", "share": 50, "cations": 4}, "added_cations_1e14_per_cm2": {"Mg": 1.81, "V": 1.81}, "method": "Learned potentials made this structure. NEP89 quenched the two films, and PET-MAD relaxed them, and then, with every mass set to 25 u, melted the middle of the stack at 5000 K, held it at 3200 K for 4.5 ps, cooled it to 1400 K in 9 ps and then to 100 K, and relaxed it. r²SCAN at 500 eV (PAW, Γ point, dipole correction) then relaxed it for up to 12 steps, towards 0.12 eV/Å. Atoms tagged 0 stayed where the potentials put them, and those tagged 2 moved as one body. The undoped stacks' and crystalline oxides' values were calculated beforehand in the DFT code, with the same PAW files. A threshold shift is the vacuum step of a blank, which is the same stack with a layer of HfO₂, less this stack's. The blank's layer has as many cations as this one. What HSE06 adds to the blank is taken from a blank with eight. No cell was tested for whether bonds still join the silica to the hafnia.", "check_against_measurements": "At this dose the method failed its check. With La, Al and Y, mean shifts from the blank were 0.165 V off, where predicting no shift gives 0.166, though the three came out in the measured order. From the stack with no layer, which wasn't the check's zero, they were 0.05 V off. The measured values were interpolated or scaled from other doses, and the other elements and quantities are unchecked at this one. Measured with Mg alone, in other stacks: −0.2 V (Ritzenthaler et al., ICICDT 2015) and −0.5 V (Sato et al., VLSI Symposium 2008), both at unknown doses. No measured shift was compared for V.", "limits": "There is no silicon channel, gate metal or fixed charge, and the layer was put at the interface by hand. The potentials have no explicit long-range electrostatics. PET-MAD's energies favour large dipoles more than r²SCAN's do, so it probably exaggerates differences between layers. The slab's free faces can set its gap. The melt's height is fixed by an assumed volume for each oxide, which the added thickness mostly repeats.", "note": "This is one small glass. Its step scatters from glass to glass by 0.6 to 1.2 V, depending on the layer, so only the mean of many is a prediction. A state's shares are as the DFT code divides it among the atoms, and another division would give other shares.", "zero_of_the_shifts": "The blank only adds HfO₂ to HfO₂, which should shift nothing, yet its vacuum step lies 0.21 ± 0.05 V from that of the stack with no layer, for an unknown cause. So the zero of these shifts is unsure by about that much, and those from the blank were mostly more negative than the measured ones. This layer's mean shift is negative from the blank and positive from the stack with no layer, so the calculation doesn't show which way it moves a threshold.", "threshold_shift_of_all_cells_V": {"mean": -0.188, "standard_error": 0.069, "cells": 125, "mean_from_the_stack_with_no_layer": 0.022}, "r2SCAN": {"vacuum_step_hafnia_less_silica_eV": 0.985, "slab_gap_eV": 1.571, "highest_filled_state_shares": {"Si": 0.0, "O": 0.94, "Hf": 0.06, "V": 0.0, "Mg": 0.0}, "lowest_empty_state_shares": {"Si": 0.0, "O": 0.27, "Hf": 0.02, "V": 0.71, "Mg": 0.0}, "threshold_shift_V": -1.484, "largest_force_left_eV_per_angstrom": 0.066, "dopants": {"Mg": {"effective_coordination_number": 3.09, "oxygen_bond_angstrom": 1.938, "share_of_its_oxygens_on_Si": 0.71, "share_of_its_oxygens_on_Hf": 0.29}, "V": {"effective_coordination_number": 4.04, "oxygen_bond_angstrom": 1.733, "share_of_its_oxygens_on_Si": 0.12, "share_of_its_oxygens_on_Hf": 0.62}}, "Si_O_Si_bridges": 42, "oxygens_on_one_Si": 12, "O_O_bonds": 0}, "structure_from_the_learned_potentials": {"cell_angstrom": [10.5, 10.5, 29.0], "elements": "Si O O Si Si Si Si O O Si Si O Si O O O O O O Si O O Si O O O O Si O Si O Si O O O O O O Si O O O Si O Si O Si Si O Si O Si Si O O Si O O O O O O O Si O Si O O O O O O O O O O Hf O O O O O O Hf Hf O Hf Hf Hf Hf O Hf O O Hf Hf Hf O O O O O O Hf Hf O O O O O O O Hf O O Hf O O O O O Hf O Hf O O O O O O O Hf O Hf O Hf Hf O O O Hf O Hf Hf V O O O O Mg O V Mg O O", "tags": "11100111110010101000110110011010100010101011100001110010100110110111010111121121121111111211121121112122112111212211122121112212122112112111221111111111111", "positions_angstrom": [[2.758, 0.981, 14.534], [3.652, 4.559, 10.705], [5.462, 5.651, 11.831], [3.596, 3.694, 6.761], [5.059, 10.08, 8.581], [8.877, 4.934, 11.984], [3.516, 5.511, 15.058], [8.695, 10.06, 11.961], [2.894, 9.846, 14.233], [2.019, 9.004, 13.095], [6.963, 6.134, 8.348], [6.933, 4.547, 8.639], [10.088, 9.609, 11.231], [4.485, 0.013, 5.37], [7.497, 3.792, 15.708], [4.47, 0.942, 7.884], [2.494, 1.692, 13.006], [0.477, 1.61, 8.028], [4.698, 9.013, 7.433], [1.615, 8.083, 7.22], [1.337, 1.224, 15.179], [10.204, 5.937, 9.444], [4.222, 6.594, 6.714], [10.369, 5.566, 11.914], [8.578, 3.922, 10.696], [10.227, 4.294, 7.37], [6.672, 10.283, 8.747], [4.583, 9.264, 11.524], [5.087, 4.84, 15.083], [5.058, 1.201, 6.367], [8.788, 4.163, 13.362], [3.952, 9.093, 5.969], [10.153, 0.017, 9.894], [4.401, 7.62, 5.433], [2.312, 8.982, 6.01], [0.42, 6.954, 7.147], [4.148, 7.073, 14.961], [8.428, 6.353, 7.646], [3.018, 3.527, 9.596], [5.656, 6.439, 7.456], [5.857, 8.265, 11.818], [4.059, 3.789, 8.308], [3.764, 1.746, 11.977], [3.274, 2.116, 10.452], [7.484, 3.403, 9.621], [4.502, 2.638, 5.917], [7.608, 0.792, 7.848], [0.862, 3.185, 7.845], [8.03, 2.126, 8.72], [6.531, 6.846, 11.312], [0.968, 9.811, 12.165], [0.307, 6.639, 10.76], [9.959, 5.845, 7.886], [2.048, 3.235, 6.744], [9.984, 8.047, 10.91], [10.395, 0.1, 8.281], [6.675, 6.975, 9.712], [1.39, 3.783, 9.271], [3.802, 5.15, 6.112], [4.412, 9.506, 9.939], [4.55, 0.313, 12.081], [8.996, 0.065, 7.419], [10.175, 6.822, 15.978], [5.1, 4.116, 11.401], [0.916, 9.347, 8.02], [0.798, 7.947, 15.605], [6.113, 3.214, 10.532], [4.691, 3.017, 12.558], [6.688, 1.162, 6.532], [1.855, 6.847, 10.79], [2.917, 7.122, 7.628], [7.908, 6.263, 11.852], [4.038, 2.626, 19.437], [1.192, 3.982, 19.11], [5.368, 10.276, 17.057], [6.832, 0.279, 23.63], [9.079, 4.991, 15.274], [4.179, 1.516, 15.025], [8.762, 6.055, 21.99], [1.202, 7.939, 14.006], [6.335, 1.581, 18.785], [10.026, 4.015, 21.248], [2.845, 5.175, 13.658], [7.701, 3.043, 17.767], [9.486, 7.854, 17.792], [0.592, 6.687, 18.582], [5.858, 2.862, 15.007], [5.887, 6.195, 18.866], [0.112, 2.404, 20.07], [5.36, 5.855, 22.499], [9.1, 7.494, 19.779], [5.679, 2.35, 20.648], [3.978, 5.397, 19.023], [3.673, 9.446, 22.458], [4.116, 1.554, 17.706], [10.471, 5.922, 20.598], [7.699, 7.633, 21.283], [7.788, 6.424, 14.579], [7.249, 1.274, 16.196], [3.318, 8.443, 12.217], [6.744, 4.856, 23.473], [8.868, 2.43, 19.229], [0.464, 7.556, 21.754], [5.592, 9.898, 22.439], [2.658, 6.717, 18.274], [6.469, 8.209, 19.675], [7.506, 2.722, 21.54], [4.593, 7.493, 17.557], [6.367, 6.047, 20.8], [2.916, 10.34, 16.971], [2.084, 2.518, 21.374], [3.015, 7.856, 19.852], [2.836, 0.59, 21.202], [6.158, 7.926, 22.61], [0.077, 9.237, 16.281], [5.991, 10.026, 19.019], [2.658, 5.218, 16.438], [6.478, 0.311, 20.822], [4.718, 4.142, 21.476], [6.011, 8.728, 15.352], [3.606, 6.586, 23.001], [2.963, 4.044, 20.426], [2.392, 2.347, 17.251], [0.989, 0.418, 17.414], [8.641, 9.312, 21.901], [9.985, 0.847, 21.345], [7.271, 6.73, 17.334], [8.997, 2.442, 23.579], [10.357, 1.988, 17.254], [1.933, 5.681, 20.967], [4.553, 1.332, 22.026], [0.904, 3.706, 17.049], [5.359, 2.852, 16.859], [8.274, 0.971, 22.46], [6.691, 4.387, 18.755], [10.308, 9.395, 20.717], [8.398, 4.098, 22.674], [9.381, 4.427, 17.257], [1.418, 0.869, 19.411], [4.144, 0.022, 19.549], [2.556, 7.714, 21.757], [1.551, 9.645, 21.506], [6.242, 6.683, 15.594], [4.037, 8.842, 16.162], [7.135, 10.092, 16.121], [8.228, 9.893, 14.723], [7.848, 9.454, 17.516], [6.903, 1.522, 13.537], [0.39, 4.076, 15.107], [3.052, 6.134, 12.034], [9.605, 1.494, 13.501], [8.286, 0.556, 13.393], [0.582, 2.603, 13.951], [10.311, 9.491, 18.687], [2.172, 7.834, 16.496]]}, "structure_after_r2SCAN": {"cell_angstrom": [10.5, 10.5, 29.0], "elements": "Si O O Si Si Si Si O O Si Si O Si O O O O O O Si O O Si O O O O Si O Si O Si O O O O O O Si O O O Si O Si O Si Si O Si O Si Si O O Si O O O O O O O Si O Si O O O O O O O O O O Hf O O O O O O Hf Hf O Hf Hf Hf Hf O Hf O O Hf Hf Hf O O O O O O Hf Hf O O O O O O O Hf O O Hf O O O O O Hf O Hf O O O O O O O Hf O Hf O Hf Hf O O O Hf O Hf Hf V O O O O Mg O V Mg O O", "tags": "11100111110010101000110110011010100010101011100001110010100110110111010111121121121111111211121121112122112111212211122121112212122112112111221111111111111", "positions_angstrom": [[2.774, 1.04, 14.509], [3.655, 4.588, 10.684], [5.483, 5.669, 11.797], [3.596, 3.694, 6.761], [5.059, 10.08, 8.581], [8.885, 4.961, 11.974], [3.536, 5.582, 15.031], [8.697, 10.094, 11.946], [2.895, 9.901, 14.208], [2.019, 9.058, 13.083], [6.963, 6.134, 8.348], [6.933, 4.547, 8.639], [10.086, 9.632, 11.232], [4.485, 0.013, 5.37], [7.517, 3.858, 15.71], [4.47, 0.942, 7.884], [2.495, 1.717, 12.968], [0.477, 1.61, 8.028], [4.698, 9.013, 7.433], [1.615, 8.083, 7.22], [1.359, 1.294, 15.157], [10.205, 5.949, 9.437], [4.222, 6.594, 6.714], [10.379, 5.588, 11.897], [8.591, 3.939, 10.683], [10.227, 4.294, 7.37], [6.672, 10.283, 8.747], [4.582, 9.288, 11.518], [5.103, 4.908, 15.068], [5.058, 1.201, 6.367], [8.77, 4.205, 13.352], [3.952, 9.093, 5.969], [10.153, 0.03, 9.883], [4.401, 7.62, 5.433], [2.312, 8.982, 6.01], [0.42, 6.954, 7.147], [4.152, 7.145, 14.92], [8.428, 6.353, 7.646], [3.019, 3.538, 9.6], [5.656, 6.439, 7.456], [5.855, 8.284, 11.794], [4.059, 3.789, 8.308], [3.778, 1.771, 11.968], [3.282, 2.133, 10.439], [7.49, 3.407, 9.627], [4.502, 2.638, 5.917], [7.608, 0.792, 7.848], [0.862, 3.185, 7.845], [8.03, 2.126, 8.72], [6.543, 6.872, 11.298], [0.969, 9.852, 12.14], [0.315, 6.662, 10.749], [9.959, 5.845, 7.886], [2.048, 3.235, 6.744], [9.997, 8.07, 10.894], [10.395, 0.1, 8.281], [6.675, 6.995, 9.692], [1.39, 3.783, 9.271], [3.802, 5.15, 6.112], [4.402, 9.51, 9.927], [4.564, 0.34, 12.05], [8.996, 0.065, 7.419], [10.176, 6.915, 15.962], [5.104, 4.137, 11.382], [0.916, 9.347, 8.02], [0.809, 8.025, 15.586], [6.116, 3.218, 10.524], [4.691, 3.048, 12.534], [6.688, 1.162, 6.532], [1.864, 6.862, 10.742], [2.917, 7.122, 7.628], [7.928, 6.295, 11.809], [4.051, 2.718, 19.429], [1.228, 4.077, 19.082], [5.383, 10.362, 17.04], [6.858, 0.385, 23.607], [9.086, 5.075, 15.274], [4.208, 1.565, 14.952], [8.788, 6.162, 21.966], [1.203, 7.991, 13.983], [6.385, 1.692, 18.766], [10.052, 4.121, 21.225], [2.869, 5.214, 13.634], [7.723, 3.126, 17.766], [9.509, 7.946, 17.778], [0.619, 6.784, 18.559], [5.876, 2.917, 15.022], [5.91, 6.292, 18.84], [0.152, 2.513, 20.08], [5.386, 5.962, 22.476], [9.118, 7.582, 19.749], [5.703, 2.469, 20.632], [4.01, 5.483, 18.995], [3.699, 9.553, 22.434], [4.1, 1.627, 17.719], [10.494, 6.03, 20.584], [7.725, 7.74, 21.26], [7.79, 6.498, 14.532], [7.235, 1.352, 16.146], [3.308, 8.482, 12.196], [6.771, 4.963, 23.45], [8.924, 2.55, 19.201], [0.491, 7.663, 21.73], [5.618, 10.004, 22.416], [2.682, 6.797, 18.261], [6.509, 8.322, 19.636], [7.532, 2.828, 21.517], [4.596, 7.574, 17.525], [6.381, 6.163, 20.765], [2.92, 10.421, 16.944], [2.11, 2.625, 21.351], [3.061, 7.943, 19.829], [2.863, 0.697, 21.179], [6.184, 8.032, 22.586], [0.099, 9.327, 16.244], [6.039, 10.14, 19.0], [2.678, 5.298, 16.41], [6.504, 0.417, 20.799], [4.744, 4.249, 21.453], [6.006, 8.812, 15.32], [3.632, 6.693, 22.978], [2.993, 4.152, 20.411], [2.399, 2.434, 17.213], [0.989, 0.516, 17.384], [8.667, 9.419, 21.878], [10.011, 0.953, 21.322], [7.279, 6.812, 17.285], [9.023, 2.549, 23.556], [10.36, 2.082, 17.173], [1.959, 5.788, 20.944], [4.579, 1.439, 22.003], [0.922, 3.806, 17.028], [5.344, 2.915, 16.846], [8.3, 1.078, 22.437], [6.716, 4.481, 18.74], [10.335, 9.503, 20.706], [8.425, 4.204, 22.651], [9.413, 4.548, 17.24], [1.445, 0.977, 19.375], [4.183, 0.139, 19.513], [2.582, 7.82, 21.734], [1.577, 9.752, 21.482], [6.252, 6.762, 15.552], [4.043, 8.924, 16.143], [7.118, 10.169, 16.095], [8.226, 9.925, 14.7], [7.87, 9.543, 17.476], [6.9, 1.552, 13.486], [0.392, 4.171, 15.078], [3.046, 6.178, 12.022], [9.604, 1.525, 13.524], [8.283, 0.589, 13.385], [0.568, 2.656, 13.966], [10.323, 9.59, 18.668], [2.181, 7.908, 16.466]]}, "run_times": ["melt and quench of 2 cells with the learned potential PET-MAD, 64 runs (155 atoms): 1,816 to 5,618 s each on 4 vCPUs (AMD EPYC, Intel Xeon).", "r²SCAN relaxation, 128 runs (155 atoms): 90 to 798 s each on 16 vCPUs (AMD EPYC, Intel Xeon).", "HSE06 single point, 4 runs (155 atoms): 434 to 780 s each on 16 vCPUs (AMD EPYC)."]}